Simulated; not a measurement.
{"formula": "DyPtAs", "space_group": "P6_3/mmc", "property": "orbital make-up of the electronic states", "method": {"name": "r²SCAN, with Löwdin's projections of the states", "program": "our DFT code", "known_error": "In our tests on 61 crystals, our DFT code and VASP agreed within 0.05 eV on a centre and 1 point on a share nine times in ten, but another choice of orbitals often changes a share by 10 to 60% of itself, and typically moves a centre by 0.1 eV, or by 0.3 for an early metal's d and 0.7 for a metal's p."}, "notes": ["Our DFT code projects the states on free atoms' orbitals, made orthogonal by Löwdin's method, and our own script averages over energy, so counts and shares are approximate.", "A shell's centre is the mean energy of the middle 80% of its filled states, over all its element's atoms, and its marks are the means around their 10% and 90% points. Its count includes its share of the bonds, so a formally empty shell has one too.", "Energies are from the Fermi level, and states are counted down to −12 eV, or −17 for Dy 5d, As 4s and As 4p. A shell may have gaps between its marks, so its centre is a mean and needn't be a level. Weight in a distant band can pull a mark far out, and the centre too.", "Densities of states are of both spins, and are converged to about 5%, except beside narrow peaks and in dips. Those at the Fermi level are averaged over about 0.1 eV, so beside a steep edge they take in its tail.", "The rest of the states lies in shells that aren't named, such as most elements' outer s, or in no orbital, as between the atoms. Most metals' empty p shells aren't projected on, so their neighbours' counts and shares take in part of that weight.", "The d shell of Dy is wide enough to take in part of the neighbours' states, so its weight in the filled states and at the Fermi level can be too high.", "These states are calculated without spin–orbit coupling, which would split Pt 5d.", "The remaining notes are on the crystal's structure and ground state.", "Dy is calculated as trivalent, with its 4f electrons held in the core, so their moment and levels are left out. Its PAW file is pslibrary's, regenerated with an added f projector that was set by agreement with VASP.", "The ground state's values with spin–orbit coupling are our DFT code's without it, plus the changes that VASP finds in r²SCAN, since our DFT code can't add it with our PAW files that hold 4f electrons in the core."], "caution": "The crystal's structure or ground state is in some doubt; see the notes after the results.", "structure": {"cell": {"a": 4.265, "c": 15.238}, "sites": [["Dy", "2a", 0, 0, 0], ["Dy", "2b", 0, 0, 0.25], ["Pt", "4f", "1/3", "2/3", 0.1354], ["As", "4f", "1/3", "2/3", 0.6165]], "relaxed_in": "r²SCAN", "starting_structure": "a calculated one from the Materials Project"}, "values": {"filled_shells": {"Dy 5d": {"electrons_per_atom": 2.1, "centre_eV": -3.29, "lower_mark_eV": null, "upper_mark_eV": -0.7}, "Pt 5d": {"electrons_per_atom": 8.9, "centre_eV": -3.76, "lower_mark_eV": -5.6, "upper_mark_eV": -1.8}, "As 4s": {"electrons_per_atom": 1.5, "centre_eV": -12.02, "lower_mark_eV": -12.6, "upper_mark_eV": -6.9}, "As 4p": {"electrons_per_atom": 3.8, "centre_eV": -3.98, "lower_mark_eV": -6.5, "upper_mark_eV": -1.0}}, "states_at_the_fermi_level_per_eV_per_atom": 0.22, "mean_states_per_eV_per_atom_in_ranges_from_the_fermi_level": {"−1.5 to 0 eV": 0.51, "−0.3 to 0 eV": 0.19, "0 to 0.3 eV": 0.24, "0 to 1.5 eV": 0.35}, "shares_at_the_fermi_level_percent": {"Dy 5d": 52, "As 4p": 14, "Pt 5d": 12, "As 4s": 1, "the rest": 20}, "states_at_the_fermi_level_per_eV_per_atom_of_its_element": {"Dy 5d": 0.34, "Pt 5d": 0.081, "As 4s": 0.01, "As 4p": 0.092}}, "ground_state": {"method": "r²SCAN", "program": "our DFT code", "energy_above_hull_meV_per_atom": 0, "magnetic_order_without_4f_moments": "none"}, "notes_on_the_results": {"notes": ["Part of Dy 5d lies far down, among the s bands, which pull its lower mark down to −8.8 eV, so that isn't given as a value.", "Within 1.5 eV of the Fermi level the density of states, per eV and atom and averaged over about 0.1 eV, is highest (0.92) at −1.20 eV. Within 1.5 eV of the Fermi level it is lowest (0.18) at −0.30 eV.", "The remaining notes are on the crystal's structure and ground state.", "Learned potentials relaxed some other structures of this formula and put them higher, and DFT didn't calculate them, so one may still be lower."]}, "run_times": {"this_property": ["Our DFT code, r²SCAN single point with density of states (12 atoms, 300 k-points, 1,620-point k-mesh for the density of states): 22 s on 16 vCPUs (AMD EPYC)."]}}